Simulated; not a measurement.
{"formula": "C13H13F3O2", "space_group": "P-1", "property": "effective masses", "method": {"name": "r²SCAN+rVV10 without spin–orbit coupling or phonons, as the bare bands' conductivity masses, averaged over each edge's carriers at 300 K", "program": "The DFT code and BoltzTraP2 26.3.1"}, "notes": ["A carrier's mass is the harmonic mean over directions.", "The distance to the next band is the least at one k-point, among the states within 0.1 eV of the edge.", "A density-of-states mass gives the effective density of states at 300 K, and can lie under the conductivity mass where a band isn't parabolic.", "Values are capped at 50 mₑ. A heavier mass is only rough, and the interpolation's noise can make it far too light.", "Coordinates of k are in the reciprocal axes of the conventional cell.", "The remaining notes are on the crystal's structure and ground state.", "In a crystal of molecules, the gap in r²SCAN+rVV10 was typically 35 to 45% narrower than by G₀W₀ in our tests."], "structure": {"cell": {"a": 5.453, "b": 10.706, "c": 10.734, "alpha": 62.63, "beta": 89, "gamma": 82.02}, "sites": [["C", "2i", 0.0009, 0.196, 0.3288], ["C", "2i", 0.0439, 0.6582, 0.7174], ["C", "2i", 0.111, 0.3359, 0.9087], ["C", "2i", 0.1714, 0.8709, 0.703], ["C", "2i", 0.1768, 0.1833, 0.94], ["C", "2i", 0.262, 0.5769, 0.795], ["C", "2i", 0.262, 0.1565, 0.8189], ["C", "2i", 0.3238, 0.4204, 0.8371], ["C", "2i", 0.3887, 0.791, 0.7811], ["C", "2i", 0.3983, 0.3984, 0.7095], ["C", "2i", 0.4331, 0.6452, 0.8262], ["C", "2i", 0.444, 0.7763, 0.3771], ["C", "2i", 0.4761, 0.2408, 0.7526], ["H", "2i", 0.0544, 0.6212, 0.163], ["H", "2i", 0.0918, 0.3917, 0.3096], ["H", "2i", 0.0635, 0.3411, 1.0056], ["H", "2i", 0.1346, 0.9845, 0.6675], ["H", "2i", 0.1055, 0.1932, 0.7421], ["H", "2i", 0.1709, 0.1346, 0.3895], ["H", "2i", 0.2435, 0.4414, 0.6309], ["H", "2i", 0.2724, 0.9125, 0.1131], ["H", "2i", 0.3192, 0.0427, 0.8559], ["H", "2i", 0.3955, 0.4168, 0.1145], ["H", "2i", 0.4843, 0.3771, 0.9119], ["H", "2i", 0.5252, 0.8416, 0.8064], ["H", "2i", 0.4475, 0.5439, 0.3392], ["O", "2i", 0.1684, 0.0862, 0.0582], ["O", "2i", 0.3181, 0.8084, 0.1512], ["F", "2i", 0.2492, 0.7081, 0.4332], ["F", "2i", 0.3723, 0.277, 0.5217], ["F", "2i", 0.3751, 0.9131, 0.3461]], "relaxed_in": "r²SCAN+rVV10", "starting_structure": "a measured one from the Crystallography Open Database"}, "values": {"electron_mass_mₑ": 28, "electron_masses_by_direction_mₑ": {"at 19° from a": 14, "at 4° from [1−10]": 39, "at 6° from the normal to the ab plane": "over 50"}, "electron_density_of_states_mass_mₑ": 16, "effective_density_of_conduction_states_at_300_K_per_cm3": 1.6e+21, "conduction_bottom_at": "zone-boundary point k = (0, 0.5, 0.5)", "distance_to_the_next_conduction_band_eV": 0.0, "hole_mass_mₑ": 13, "hole_masses_by_direction_mₑ": {"at 23° from the normal to the ac plane": 9.3, "at 29° from a": 11, "at 19° from c": 31}, "hole_density_of_states_mass_mₑ": 9.6, "effective_density_of_valence_states_at_300_K_per_cm3": 7.5e+20, "valence_top_at": "zone-boundary point k = (0, 0.5, 0.5)", "distance_to_the_next_valence_band_eV": 0.02}, "ground_state": {"method": "r²SCAN+rVV10", "program": "dft", "energy_above_hull_meV_per_atom": 194, "magnetic_order": "none"}, "notes_on_the_results": {"notes": ["Electrons, whose edge lies at the zone-boundary point k = (0, 0.5, 0.5): 13.5 mₑ at 19° from a, 39.3 at 4° from [1−10] and 150 at 6° from the normal to the ab plane, with a harmonic mean of 28.2. Their density-of-states mass, with all bands and valleys, is 15.7 mₑ. At the edge's own wavevector, the next band lies 0.04 eV higher. Among the states within 0.1 eV of the edge, that vertical distance falls to zero.", "The remaining notes are on the crystal's structure and ground state.", "Its volume ends 10% smaller than in the measured structure from which it began. The calculation leaves out thermal and zero-point expansion."], "on_the_method": {"known_error": "We have no test on crystals of molecules or on bands as narrow as its electrons' and holes', whose masses depend strongly on the functional, and whose real carriers often hop as small polarons."}}, "run_times": {"this_property": ["r²SCAN+rVV10 single point with band energies, 5 runs (62 atoms, 16 k-points): from 9 s (bands at 1 k-point) to 77 s (bands at 320 k-points) on 16 vCPUs, summing to 3.3 min.", "BoltzTraP2, band interpolation and Boltzmann transport (62 atoms, 7 bands, 323 irreducible k-points): 3 s on 4 vCPUs (AMD EPYC).", "Together these used 53 vCPU-minutes."]}}